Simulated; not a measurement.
{"formula": "Sr2ZrPd3As4", "space_group": "P-4m2", "property": "Bader charges", "method": {"name": "r²SCAN, with Bader's analysis of the density", "program": "our DFT code", "known_error": "In our tests on over 100 crystals, our DFT code's and VASP's mean charges of an element differed by 0.01 e in the median, and by about 0.3 e at most, in perchlorates, where our DFT code's match a calculation with all the electrons."}, "notes": ["Sites are numbered by element in the order of the structure's list, and are given only where an element's atoms differ by 0.05 e or more.", "A Bader charge is not an oxidation state: in a salt it's usually smaller, and in an alloy it also counts how the atoms share the space.", "Our own script averages the atoms' charges, and gives any maximum of the density on a bond between two like atoms of a non-metal or metalloid to those atoms.", "Electrons between the atoms, as in an electride, count as an atom's unless the density has a maximum there."], "values": {"mean_charges_e": {"Sr": 1.43, "Zr": 1.58, "Pd": -0.53, "As": -0.71}, "charges_of_unlike_sites_e": {"Pd1": -0.62, "Pd2": -0.48, "As1": -0.31, "As2": -0.3, "As3": -1.12}, "mean_basin_volumes_Å3": {"Sr": 18.7, "Zr": 16.2, "Pd": 21.2, "As": 23.3}}, "structure": {"cell": {"a": 4.412, "c": 10.805}, "sites": [["Sr", "2g", 0, 0.5, 0.2747], ["Zr", "1a", 0, 0, 0], ["Pd", "1b", 0.5, 0.5, 0], ["Pd", "2g", 0, 0.5, 0.6176], ["As", "1c", 0.5, 0.5, 0.5], ["As", "1d", 0, 0, 0.5], ["As", "2g", 0, 0.5, 0.8587]], "relaxed_in": "r²SCAN", "starting_structure": "a calculated one from the Alexandria database"}, "ground_state": {"method": "r²SCAN", "program": "our DFT code", "energy_above_hull_meV_per_atom": 70, "magnetic_order": "none"}, "run_times": {"this_property": ["Our DFT code, r²SCAN single point with Bader charges (10 atoms, 432 k-points): 38 s on 4 vCPUs (AMD EPYC)."]}}